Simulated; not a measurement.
{"formula": "Ni5GaP", "space_group": "P4/mmm", "property": "orbital make-up of the electronic states", "method": {"name": "r²SCAN, with Löwdin's projections of the states", "program": "our DFT code", "known_error": "In our tests on 61 crystals, our DFT code and VASP agreed within 0.05 eV on a centre and 1 point on a share nine times in ten, but another choice of orbitals often changes a share by 10 to 60% of itself, and typically moves a centre by 0.1 eV, or by 0.3 for an early metal's d and 0.7 for a metal's p."}, "notes": ["Our DFT code projects the states on free atoms' orbitals, made orthogonal by Löwdin's method, and our own script averages over energy, so counts and shares are approximate.", "A shell's centre is the mean energy of the middle 80% of its filled states, over all its element's atoms, and its marks are the means around their 10% and 90% points. Its count includes its share of the bonds, so a formally empty shell has one too.", "Energies are from the Fermi level, and states are counted down to −12 eV, or −17 for Ga 4s, Ga 4p and P 3p. A shell may have gaps between its marks, so its centre is a mean and needn't be a level. Weight in a distant band can pull a mark far out, and the centre too.", "Densities of states are of both spins, and are converged to about 5%, except beside narrow peaks and in dips. Those at the Fermi level are averaged over about 0.1 eV, so beside a steep edge they take in its tail.", "The rest of the states lies in shells that aren't named, such as most elements' outer s, or in no orbital, as between the atoms. Most metals' empty p shells aren't projected on, so their neighbours' counts and shares take in part of that weight."], "values": {"filled_shells": {"Ni 3d": {"electrons_per_atom": 8.9, "centre_eV": -2.12, "lower_mark_eV": -4.1, "upper_mark_eV": -0.8}, "Ga 4s": {"electrons_per_atom": 1.3, "centre_eV": -7.75, "lower_mark_eV": -9.6, "upper_mark_eV": -3.2}, "Ga 4p": {"electrons_per_atom": 2.6, "centre_eV": -4.22, "lower_mark_eV": -7.4, "upper_mark_eV": -2.0}, "P 3p": {"electrons_per_atom": 3.8, "centre_eV": -5.78, "lower_mark_eV": -7.3, "upper_mark_eV": -2.1}}, "states_at_the_fermi_level_per_eV_per_atom": 0.14, "mean_states_per_eV_per_atom_in_ranges_from_the_fermi_level": {"−1.5 to 0 eV": 1.55, "−0.3 to 0 eV": 0.16, "0 to 0.3 eV": 0.2, "0 to 1.5 eV": 0.41}, "shares_at_the_fermi_level_percent": {"Ni 3d": 72, "Ga 4p": 10, "P 3p": 8, "Ga 4s": 3, "the rest": 7}, "states_at_the_fermi_level_per_eV_per_atom_of_its_element": {"Ni 3d": 0.14, "Ga 4s": 0.029, "Ga 4p": 0.096, "P 3p": 0.084}}, "structure": {"cell": {"a": 3.576, "c": 6.159}, "sites": [["Ni", "1a", 0, 0, 0], ["Ni", "4i", 0, 0.5, 0.2882], ["Ga", "1c", 0.5, 0.5, 0], ["P", "1b", 0, 0, 0.5]], "relaxed_in": "r²SCAN", "starting_structure": "a calculated one, made by putting other elements into a structure from the Materials Project or the Crystallography Open Database and relaxing it with the learned potential PET-OMat"}, "ground_state": {"method": "r²SCAN", "program": "our DFT code", "energy_above_hull_meV_per_atom": 0, "magnetic_order": "none"}, "notes_on_the_results": {"notes": ["Within 1.5 eV of the Fermi level the density of states, per eV and atom and averaged over about 0.1 eV, is highest (3.15) at −1.20 eV. It stays above half of that from −1.83 to −0.93 eV, which reaches beyond those 1.5 eV. Within 1.5 eV of the Fermi level it is lowest (0.14) at −0.05 eV."]}, "run_times": {"this_property": ["Our DFT code, r²SCAN single point with density of states (7 atoms, 600 k-points, 3,564-point k-mesh for the density of states): 36 s on 4 vCPUs (AMD EPYC)."]}}